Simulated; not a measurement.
{"formula": "Ba2CuMgMn2F14", "space_group": "P-1", "property": "band gap", "method": {"name": "HSE06, without phonons or spin–orbit coupling", "program": "dft", "known_error": "In our tests on 44 magnetic insulators of 3d metals, HSE06 missed the measured gap, mostly an edge of absorption, by 0.7 eV on average, and was usually too wide."}, "notes": ["Excitations within a partly filled d shell can absorb light far below this gap.", "Coordinates of k are in the reciprocal axes of the conventional cell.", "The remaining notes are on the crystal's structure and ground state.", "r²SCAN+U can choose the wrong magnetic order, or give one to a crystal that really has none."], "caution": "The crystal's structure or ground state is in some doubt; see the notes after the results.", "structure": {"cell": {"a": 5.259, "b": 7.296, "c": 14.598, "alpha": 86.81, "beta": 89.84, "gamma": 70.61}, "sites": [["Ba", "2i", 0.2419, 0.3715, 0.3734], ["Ba", "2i", 0.3777, 0.3629, 0.8773], ["Cu", "1a", 0, 0, 0], ["Cu", "1b", 0, 0, 0.5], ["Mg", "2i", 0.0328, 0.0304, 0.7503], ["Mn", "2i", 0.3689, 0.2403, 0.1278], ["Mn", "2i", 0.3936, 0.2321, 0.6244], ["F", "2i", 0.025, 0.0813, 0.374], ["F", "2i", 0.0924, 0.2729, 0.5443], ["F", "2i", 0.0966, 0.205, 0.2089], ["F", "2i", 0.0992, 0.3007, 0.729], ["F", "2i", 0.1131, 0.8875, 0.122], ["F", "2i", 0.1497, 0.4839, 0.0908], ["F", "2i", 0.2352, 0.1438, 0.012], ["F", "2i", 0.3423, 0.7784, 0.2865], ["F", "2i", 0.3428, 0.4909, 0.5986], ["F", "2i", 0.3666, 0.7134, 0.9529], ["F", "2i", 0.3708, 0.8367, 0.4909], ["F", "2i", 0.384, 0.995, 0.8341], ["F", "2i", 0.4065, 0.9844, 0.6586], ["F", "2i", 0.4785, 0.6377, 0.7725]], "relaxed_in": "r²SCAN+U (U = 1.7 eV on Mn)", "starting_structure": "a calculated one from the Materials Project"}, "values": {"band_gap_eV": 3.69, "gap_type": "direct", "valence_top_at": "zone-boundary point k = (0, 0.5, 0)", "conduction_bottom_at": "zone-boundary point k = (0, 0.5, 0)", "least_direct_gap_eV": 3.69, "sizes_of_the_largest_moments_within_atomic_spheres_μB": {"Mn": 3.26, "Cu": 0.82}}, "ground_state": {"method": "r²SCAN+U", "program": "dft", "energy_above_hull_meV_per_atom": 26, "band_gap_eV": 1.55, "magnetic_order": "ferrimagnetic", "kind_of_order_is_decided_in_this_method": false}, "notes_on_the_results": {"notes": ["Both edges belong to the majority spin.", "The valence bands are as high at the zone-boundary point k = (0, 0.5, 0.5), to within 0.01 eV.", "The remaining notes are on the crystal's structure and ground state.", "The crystal's relaxation began in space group P1 with 40 atoms in the primitive cell, and ended within 0.03 Å of the higher symmetry of space group P-1.", "The magnetic order is undecided, since the lowest states are too close to rank with confidence."]}, "run_times": {"this_property": ["HSE06 single point with band energies (40 atoms, 16 k-points, bands at 4 k-points, spin-polarised): 1.9 min on 32 vCPUs (AMD EPYC)."]}}